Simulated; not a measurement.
{"formula": "La3Co2Si4", "space_group": "C2/m", "property": "orbital make-up of the electronic states", "method": {"name": "r²SCAN, with Löwdin's projections of the states", "program": "our DFT code", "known_error": "In our tests on 61 crystals, our DFT code and VASP agreed within 0.05 eV on a centre and 1 point on a share nine times in ten, but another choice of orbitals often changes a share by 10 to 60% of itself, and typically moves a centre by 0.1 eV, or by 0.3 for an early metal's d and 0.7 for a metal's p."}, "notes": ["Our DFT code projects the states on free atoms' orbitals, made orthogonal by Löwdin's method, and our own script averages over energy, so counts and shares are approximate.", "A shell's centre is the mean energy of the middle 80% of its filled states, over all its element's atoms, and its marks are the means around their 10% and 90% points. Its count includes its share of the bonds, so a formally empty shell has one too.", "Energies are from the Fermi level, and states are counted down to −12 eV, or −17 for La 5d and Si 3p. A shell may have gaps between its marks, so its centre is a mean and needn't be a level. Weight in a distant band can pull a mark far out, and the centre too.", "Densities of states are of both spins, and are converged to about 5%, except beside narrow peaks and in dips. Those at the Fermi level are averaged over about 0.1 eV, so beside a steep edge they take in its tail.", "The rest of the states lies in shells that aren't named, such as most elements' outer s, or in no orbital, as between the atoms. Most metals' empty p shells aren't projected on, so their neighbours' counts and shares take in part of that weight.", "The d shell of La is wide enough to take in part of the neighbours' states, so its weight in the filled states and at the Fermi level can be too high.", "The f shell of La is empty in the free atom, so its count is mixed in from other states, and its weight in the filled states and at the Fermi level depends much on the projection.", "The remaining notes are on the crystal's structure and ground state.", "r²SCAN puts the magnetic metals Cr, Fe and Co too low in energy beside many of their compounds, so one that has been made can seem unstable, most of all where that element is among its competing phases."], "caution": "The crystal's structure or ground state is in some doubt; see the notes after the results.", "values": {"filled_shells": {"La 5d": {"electrons_per_atom": 2.3, "centre_eV": -2.45, "lower_mark_eV": -7.5, "upper_mark_eV": -0.4}, "La 4f": {"electrons_per_atom": 0.2, "centre_eV": -1.66, "lower_mark_eV": -5.0, "upper_mark_eV": -0.2}, "Co 3d": {"electrons_per_atom": 7.9, "centre_eV": -1.97, "lower_mark_eV": -3.4, "upper_mark_eV": -0.7}, "Si 3p": {"electrons_per_atom": 2.8, "centre_eV": -2.78, "lower_mark_eV": -5.6, "upper_mark_eV": -0.9}}, "states_at_the_fermi_level_per_eV_per_atom": 0.43, "mean_states_per_eV_per_atom_in_ranges_from_the_fermi_level": {"−1.5 to 0 eV": 0.85, "−0.3 to 0 eV": 0.48, "0 to 0.3 eV": 0.44, "0 to 1.5 eV": 0.58}, "shares_at_the_fermi_level_percent": {"La 5d": 40, "Co 3d": 28, "Si 3p": 17, "La 4f": 6, "the rest": 9}, "states_at_the_fermi_level_per_eV_per_atom_of_its_element": {"La 5d": 0.53, "La 4f": 0.074, "Co 3d": 0.55, "Si 3p": 0.16}}, "structure": {"cell": {"a": 11.572, "b": 4.073, "c": 8.097, "beta": 108.01}, "sites": [["La", "2a", 0, 0, 0], ["La", "4i", 0.3963, 0, 0.3191], ["Co", "4i", 0.2963, 0, 0.6376], ["Si", "4i", 0.1282, 0, 0.3961], ["Si", "4i", 0.2775, 0, 0.9206]], "relaxed_in": "r²SCAN", "starting_structure": "a calculated one from the Alexandria database"}, "ground_state": {"method": "r²SCAN", "program": "our DFT code", "energy_above_hull_meV_per_atom": 67, "magnetic_order": "antiferromagnetic"}, "notes_on_the_results": {"notes": ["Within 1.5 eV of the Fermi level the density of states, per eV and atom and averaged over about 0.1 eV, is highest (1.15) at −0.85 eV. Within 1.5 eV of the Fermi level it is lowest (0.41) at +0.15 eV.", "The remaining notes are on the crystal's structure and ground state.", "DFT often gives a metal weak moments that the real one lacks, so this one's may not be real."]}, "run_times": {"this_property": ["Our DFT code, r²SCAN single point with density of states (18 atoms, 175 k-points, 972-point k-mesh for the density of states, spin-polarised): 2.9 min on 16 vCPUs (AMD EPYC)."]}}